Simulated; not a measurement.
{"formula": "K2PuCl6", "space_group": "P-1", "property": "infrared spectrum", "method": {"name": "r²SCAN+rVV10, from the harmonic vibrations at Γ and the Born charges, with those charges from Berry phases, and with the electronic permittivity in HSE06", "program": "dft", "known_error": "In our tests of r²SCAN on 200 measured infrared and Raman lines of 41 crystals, half of the frequencies were within 1.6% and nine in ten within 7%, soft ones worst, but no intensity was compared with a measurement; none of those tests was on a magnet."}, "notes": ["In our tests HSE06's electronic permittivity was 5% below the measured one in MnO, and 7 to 25% below PBEsol+U's in four oxides.", "By symmetry, the optical modes are 12Ag, seen in Raman spectra alone; and 12Au, seen in infrared spectra alone.", "Only a few kinds of bond are examined in naming a mode's motion, so it may also stretch others.", "The lines are at their harmonic, transverse frequencies. Stability away from Γ wasn't calculated. Intensities are areas, averaged over directions and for a mole of the formula as it's written. A relative one has the largest as 100, and is null where symmetry forbids the line. Only the main shares of the kinetic energy are given.", "The values leave out spin–orbit coupling.", "The remaining notes are on the crystal's structure and ground state.", "The crystal's structure is within 0.1 Å of space group C2/m.", "A real form can lie above another if it is made at high pressure or temperature. DFT can also misrank two forms, as r²SCAN puts rutile above anatase, and hcp Co above bcc.", "A partly filled 5f shell has several states in r²SCAN, and a calculation can end in one that is up to 0.1 eV per atom above the lowest, with another gap and another ranking of the magnetic orders. An order of the 5f electrons can distort a crystal far more here than it really does: in our tests it strained a cubic one by 3.5%.", "r²SCAN puts the filled 5f levels of plutonium too high and the empty ones too low, so the real gap may be much wider than r²SCAN's, as it was by 1.5 to 2 eV in our tests of three dioxides.", "r²SCAN+rVV10 can choose the wrong magnetic order, or give one to a crystal that really has none."], "caution": "Some of these results are doubtful; see the notes after them.", "values": {"infrared_active_lines": 12, "strongest_line_cm-1": 277, "its_intensity_km_per_mol": 223, "total_intensity_km_per_mol": 1015, "highest_polar_longitudinal_frequency_cm-1": 307, "lines": [{"frequency_cm-1": 8, "symmetry": "Ag", "relative_intensity": null, "raman_active": true, "kinetic_energy": "Cl 87%", "motion": "turns PuCl₆ groups"}, {"frequency_cm-1": 45, "symmetry": "Ag", "relative_intensity": null, "raman_active": true, "kinetic_energy": "Cl 91%", "motion": "turns PuCl₆ groups"}, {"frequency_cm-1": 52, "symmetry": "Au", "relative_intensity": 21, "raman_active": false, "kinetic_energy": "K 49%, Cl 45%"}, {"frequency_cm-1": 72, "symmetry": "Ag", "relative_intensity": null, "raman_active": true, "kinetic_energy": "Cl 92%", "motion": "turns PuCl₆ groups"}, {"frequency_cm-1": 82, "symmetry": "Au", "relative_intensity": 22, "raman_active": false, "kinetic_energy": "K 78%, Pu 16%"}, {"frequency_cm-1": 83, "symmetry": "Ag", "relative_intensity": null, "raman_active": true, "kinetic_energy": "K 92%"}, {"frequency_cm-1": 83, "symmetry": "Ag", "relative_intensity": null, "raman_active": true, "kinetic_energy": "K 80%, Cl 20%"}, {"frequency_cm-1": 87, "symmetry": "Au", "relative_intensity": 3, "raman_active": false, "kinetic_energy": "Cl 81%", "motion": "bends PuCl₆ groups"}, {"frequency_cm-1": 97, "symmetry": "Au", "relative_intensity": 5, "raman_active": false, "kinetic_energy": "Cl 55%, K 33%", "motion": "bends PuCl₆ groups"}, {"frequency_cm-1": 98, "symmetry": "Au", "relative_intensity": 6, "raman_active": false, "kinetic_energy": "Cl 43%, K 40%, Pu 17%"}, {"frequency_cm-1": 101, "symmetry": "Ag", "relative_intensity": null, "raman_active": true, "kinetic_energy": "K 76%, Cl 24%"}, {"frequency_cm-1": 115, "symmetry": "Au", "relative_intensity": 27, "raman_active": false, "kinetic_energy": "Cl 78%, Pu 15%", "motion": "bends PuCl₆ groups"}, {"frequency_cm-1": 116, "symmetry": "Au", "relative_intensity": 18, "raman_active": false, "kinetic_energy": "Cl 84%", "motion": "bends PuCl₆ groups"}, {"frequency_cm-1": 121, "symmetry": "Au", "relative_intensity": 15, "raman_active": false, "kinetic_energy": "Cl 81%", "motion": "bends PuCl₆ groups"}, {"frequency_cm-1": 128, "symmetry": "Ag", "relative_intensity": null, "raman_active": true, "kinetic_energy": "Cl 99%", "motion": "bends PuCl₆ groups"}, {"frequency_cm-1": 141, "symmetry": "Au", "relative_intensity": 60, "raman_active": false, "kinetic_energy": "Cl 67%, K 23%", "motion": "bends PuCl₆ groups"}, {"frequency_cm-1": 143, "symmetry": "Ag", "relative_intensity": null, "raman_active": true, "kinetic_energy": "Cl 92%", "motion": "bends PuCl₆ groups"}, {"frequency_cm-1": 149, "symmetry": "Ag", "relative_intensity": null, "raman_active": true, "kinetic_energy": "Cl 87%", "motion": "bends PuCl₆ groups"}, {"frequency_cm-1": 245, "symmetry": "Ag", "relative_intensity": null, "raman_active": true, "kinetic_energy": "Cl 100%", "motion": "stretches Pu–Cl antisymmetrically"}, {"frequency_cm-1": 249, "symmetry": "Ag", "relative_intensity": null, "raman_active": true, "kinetic_energy": "Cl 100%", "motion": "stretches Pu–Cl antisymmetrically"}, {"frequency_cm-1": 267, "symmetry": "Au", "relative_intensity": 88, "raman_active": false, "kinetic_energy": "Cl 80%, Pu 20%", "motion": "stretches Pu–Cl antisymmetrically"}, {"frequency_cm-1": 270, "symmetry": "Au", "relative_intensity": 90, "raman_active": false, "kinetic_energy": "Cl 81%, Pu 19%", "motion": "stretches Pu–Cl antisymmetrically"}, {"frequency_cm-1": 277, "symmetry": "Au", "relative_intensity": 100, "raman_active": false, "kinetic_energy": "Cl 81%, Pu 19%", "motion": "stretches Pu–Cl antisymmetrically"}, {"frequency_cm-1": 303, "symmetry": "Ag", "relative_intensity": null, "raman_active": true, "kinetic_energy": "Cl 100%", "motion": "stretches Pu–Cl symmetrically"}]}, "structure": {"cell": {"a": 7.044, "b": 7.065, "c": 7.301, "alpha": 90.16, "beta": 118.62, "gamma": 119.75}, "sites": [["K", "2i", 0.487, 0.2503, 0.7214], ["Pu", "1a", 0, 0, 0], ["Cl", "2i", 0.0047, 0.802, 0.7042], ["Cl", "2i", 0.0826, 0.337, 0.8374], ["Cl", "2i", 0.4979, 0.2024, 0.2909]], "relaxed_in": "r²SCAN+rVV10", "starting_structure": "a measured one from the Crystallography Open Database"}, "ground_state": {"method": "r²SCAN+rVV10", "program": "dft", "energy_above_hull_meV_per_atom": 9, "magnetic_order": "ferromagnetic", "kind_of_order_is_decided_in_this_method": false}, "notes_on_the_results": {"notes": ["The second strongest line, at 270 cm⁻¹, is 90% as strong as the strongest, so a small error could make them change places.", "The Born charges, as means over directions and each element's atoms, are 1.21 for K, 3.57 for Pu and −1.00 for Cl. A line's dipole needn't follow from the mean Born charges, since their principal values run from −1.77 to −0.58 for Cl.", "The lowest vibration at Γ, at 8 cm⁻¹, is too near zero to tell whether the crystal would distort.", "The remaining notes are on the crystal's structure and ground state.", "Its volume ends 6% smaller than in the measured structure from which it began, which is beyond the usual error.", "The crystal's relaxation began in space group C2/m with 9 atoms in the primitive cell, and didn't keep that symmetry.", "The crystal lies 9 meV per atom above another structure of this formula, one from Alexandria in space group P2_1/c.", "The ground state's moments on plutonium are the spins alone, without the orbital moments that spin–orbit coupling brings. The real moments on plutonium, and their order, may be quite different, or they may vanish.", "The magnetic order is undecided, since the lowest states are too close to rank with confidence. The spins lie 7.1 Å or more apart and hardly couple, so they would be paramagnetic at all but the lowest temperatures.", "The gap depends on the order: in r²SCAN+rVV10 and on the same k-points, another state, with opposed spins and no net moment, has a gap that is 0.06 eV wider."]}, "run_times": {"this_property": ["r²SCAN+rVV10 finite-difference Γ-point phonons with their ground state, with its SCF unconverged (9 atoms, 108 k-points, spin-polarised): 6.2 min on 16 vCPUs (AMD EPYC).", "r²SCAN+rVV10 finite-difference Γ-point phonons with their ground state (9 atoms, 108 k-points, spin-polarised): 68 min on 16 vCPUs (AMD EPYC).", "r²SCAN+rVV10 single point with Berry-phase polarisation, with its SCF unconverged (9 atoms, 180 k-points, spin-polarised): 2.1 min on 16 vCPUs (AMD EPYC).", "r²SCAN+rVV10 single point with Berry-phase polarisation, 28 runs (9 atoms, 180 k-points, spin-polarised): 79 s to 8.6 min each on 16 vCPUs (AMD EPYC), summing to 3.2 h.", "HSE06 single point (9 atoms, 3×3×3 k-mesh, spin-polarised): 6.0 min on 16 vCPUs (AMD EPYC).", "HSE06 DFPT permittivity and Born charges with their ground state (9 atoms, 3×3×3 k-mesh, 4×4×4 k-mesh for the field's response in a reduced basis, 6×6×6 k-mesh for the sum of the electric susceptibility, 2×2×2 k-mesh for the exact exchange in that response, spin-polarised): 43 min on 32 vCPUs (AMD EPYC).", "Together these used 95 vCPU-hours."]}}